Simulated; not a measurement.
{"formula": "CsCuZrS3", "space_group": "Cmcm", "property": "relaxed structure and ground state", "method": {"name": "PBEsol", "program": "VASP 6.6.1", "in_general": "The crystal is relaxed with density functional theory in VASP, a plane-wave PAW code, using PBEsol, a GGA functional, with spin. DFT starts from a learned potential's guess (PET-MAD or PET-OMat) where that lies near the starting structure, and from the starting structure too where the guess goes far. A few collinear magnetic orders are tried wherever a moment survives, and the relaxation keeps the starting symmetry unless such an order lowers it. All this is at 0 K, for perfectly ordered crystals, without zero-point energy, spin–orbit coupling, a Hubbard U or long-range dispersion forces. VASP gives the energies, forces and stresses, and our own optimiser moves the atoms and the cell, with the stress corrected for the finite cutoff."}, "structure": {"cell": {"a": 3.736, "b": 15.243, "c": 9.718}, "sites": [["Cs", "4c", 0, 0.2571, 0.25], ["Cu", "4c", 0, 0.5325, 0.25], ["Zr", "4a", 0, 0, 0], ["S", "4c", 0, 0.9431, 0.25], ["S", "8f", 0, 0.3882, 0.5526]], "relaxed_in": "PBEsol", "starting_structure": "a calculated one from the Alexandria database", "before_relaxation": {"space_group": "Cmcm", "cell": {"a": 3.808, "b": 15.649, "c": 9.885}, "sites": [["Cs", "4c", 0, 0.2571, 0.25], ["Cu", "4c", 0, 0.532, 0.25], ["Zr", "4a", 0, 0, 0], ["S", "4c", 0, 0.9441, 0.25], ["S", "8f", 0, 0.3905, 0.5526]]}}, "values": {"volume_Å3_per_atom": 23.06, "density_g_per_cm3": 4.61, "formation_energy_eV_per_atom": -1.343, "band_gap_eV": 0.57, "least_direct_gap_eV": 0.57, "magnetic_order": "none"}, "notes_on_the_results": {"notes": ["Relaxed CsCuZrS₃: space group Cmcm, 12 atoms in the primitive cell, 23.06 Å³ per atom, 4.61 g/cm³", "Neighbours: Cs has 8 S (2 at 3.40, 4 at 3.48 and 2 at 3.55 Å). Cu has 4 S (2 at 2.27 and 2 at 2.31 Å) and 4 Zr at 3.10 Å [CuS₄ tetrahedron, angles 108 to 116°]. Zr has 6 S at 2.58 Å and 4 Cu at 3.10 Å [ZrS₆ octahedron]. S1 has 2 Cu at 2.31 Å (108° apart), 2 Zr at 2.58 Å and 2 Cs at 3.40 Å. S2 has 1 Cu at 2.27 Å, 2 Zr at 2.58 Å and 3 Cs (2 at 3.48 and 1 at 3.55 Å). The shortest Cs–Cs distance is 3.74 Å, Cu–Cu 3.74 Å, Zr–Zr 3.74 Å and Cs–Cu 3.90 Å.", "Formation energy: −1.343 eV per atom, from bcc Cs (space group Im-3m), fcc Cu (space group Fm-3m), hcp Zr (space group P6_3/mmc) and orthorhombic S₈ (space group Fddd).", "Magnetism: no moments survive from a start with parallel spins.", "Band gap (PBEsol): 0.57 eV, direct, at Γ."]}, "run_times": {"this_calculation": ["The learned potential PET-MAD, first guess at the structure, which DFT may not use (12 atoms): 10 s on 4 vCPUs (Intel Xeon).", "VASP, PBEsol single point, 2 runs (12 atoms): 65 s (20 k-points, spin-polarised, light settings) and 94 s (80 k-points) on 16 vCPUs (AMD EPYC).", "The learned potential PET-OMat, finite-difference Hessian to precondition DFT's relaxation (12 atoms): 10 s on 4 vCPUs (AMD EPYC).", "VASP, PBEsol relaxation (12 atoms, 48 k-points, 4 steps): 3.2 min on 16 vCPUs (AMD EPYC).", "VASP, PBEsol single point with band energies (12 atoms, 80 k-points, bands at 122 k-points): 3.2 min on 16 vCPUs (AMD EPYC).", "Together these used 2.4 vCPU-hours."]}}